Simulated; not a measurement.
{"formula": "Tl5NpO6", "space_group": "C2/m", "property": "electric field gradients and quadrupole couplings", "method": {"name": "r²SCAN", "program": "dft", "known_error": "In our tests on 74 crystals, 83 quadrupole couplings of various elements lay typically 10% from the measured ones, and within 25% four times in five, though small ones can be far off."}, "notes": ["The gradients are for atoms at rest. Vzz is the tensor's principal value of largest size. A coupling is the size of eQVzz/h, for the isotope's tabulated quadrupole moment Q (Stone, IAEA, INDC(NDS)-0833, 2021). A site's number counts its element's sites in the structure's order. The gradients are calculated with harder PAW data than usual, which can change the gradients at elements other than Np by about a tenth.", "Spin–orbit coupling is left out, which can move the gradients at and beside Tl and Np. In our tests it moved some heavy elements' by next to nothing, and Bi's in Bi₂Se₃ by over half.", "The remaining notes are on the crystal's structure and ground state.", "Where empty 5f levels set the gap, that in r²SCAN can be far narrower than a hybrid functional's, and we haven't tested it against measurement.", "With spin–orbit coupling a gap in r²SCAN is usually too narrow, so it needn't be nearer the real one than the gap without."], "caution": "Some of these results are doubtful; see the notes after them.", "structure": {"cell": {"a": 6.759, "b": 11.579, "c": 6.356, "beta": 108.58}, "sites": [["Tl", "2a", 0, 0, 0], ["Tl", "4g", 0, 0.3398, 0], ["Tl", "4h", 0, 0.1667, 0.5], ["Np", "2d", 0, 0.5, 0.5], ["O", "4i", 0.3304, 0, 0.732], ["O", "8j", 0.1859, 0.3796, 0.6788]], "relaxed_in": "r²SCAN", "starting_structure": "a calculated one from the Alexandria database"}, "values": {"sites": {"Tl1": {"Vzz_1e21_V_per_m2": 12.1, "asymmetry": 0.91}, "Tl2": {"Vzz_1e21_V_per_m2": -14.5, "asymmetry": 0.97}, "Tl3": {"Vzz_1e21_V_per_m2": -5.71, "asymmetry": 0.89}, "Np": {"Vzz_1e21_V_per_m2": -25.8, "asymmetry": 0.13, "Vzz_axis": "towards a neighbouring O"}, "O1": {"Vzz_1e21_V_per_m2": 1.11, "asymmetry": 0.73, "isotope": "17O", "quadrupole_coupling_size_MHz": 0.687, "highest_NQR_line_MHz": 0.19}, "O2": {"Vzz_1e21_V_per_m2": 1.94, "asymmetry": 0.59, "isotope": "17O", "quadrupole_coupling_size_MHz": 1.2, "highest_NQR_line_MHz": 0.341}}}, "ground_state": {"method": "r²SCAN", "program": "dft", "energy_above_hull_meV_per_atom": 60, "magnetic_order": "none"}, "notes_on_the_results": {"notes": ["Where the asymmetry is near 1, Vzz's sign and axis say little."]}, "run_times": {"this_property": ["r²SCAN single point with electric field gradients (12 atoms, 180 k-points, 800 eV cutoff): 83 s on 4 vCPUs (Intel Xeon)."]}}